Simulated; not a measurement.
{"formula": "ScIrPdSn", "space_group": "F-43m", "property": "Bader charges", "method": {"name": "r²SCAN, with Bader's analysis of the density", "program": "our DFT code", "known_error": "In our tests on over 100 crystals, our DFT code's and VASP's mean charges of an element differed by 0.01 e in the median, and by about 0.3 e at most, in perchlorates, where our DFT code's match a calculation with all the electrons."}, "notes": ["A Bader charge is not an oxidation state: in a salt it's usually smaller, and in an alloy it also counts how the atoms share the space.", "Our own script averages the atoms' charges, and gives any maximum of the density on a bond between two like atoms of a non-metal or metalloid to those atoms.", "Electrons between the atoms, as in an electride, count as an atom's unless the density has a maximum there.", "The values leave out spin–orbit coupling."], "values": {"mean_charges_e": {"Sc": 1.62, "Ir": -1.49, "Pd": -0.68, "Sn": 0.55}, "mean_basin_volumes_Å3": {"Sc": 9.9, "Ir": 23.0, "Pd": 18.3, "Sn": 17.0}}, "structure": {"cell": {"a": 6.487}, "sites": [["Sc", "4a", 0, 0, 0], ["Ir", "4c", 0.25, 0.25, 0.25], ["Pd", "4d", 0.75, 0.75, 0.75], ["Sn", "4b", 0.5, 0.5, 0.5]], "relaxed_in": "r²SCAN", "starting_structure": "a calculated one from the Alexandria database"}, "ground_state": {"method": "r²SCAN", "program": "our DFT code", "energy_above_hull_meV_per_atom": 50, "magnetic_order": "none"}, "run_times": {"this_property": ["Our DFT code, r²SCAN single point with Bader charges (4 atoms, 15×15×15 k-mesh): 12 s on 4 vCPUs (AMD EPYC)."]}}